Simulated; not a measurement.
{"formula": "Mg2ZnSe2S", "space_group": "Cmc2_1", "property": "Raman spectrum", "method": {"name": "harmonic modes at Γ, from force constants, Born charges and Raman tensors by perturbation theory in r²SCAN, with Placzek's formula for a powder's areas at 532 nm and 300 K, off resonance", "program": "The DFT code, with our own scripts for the modes, their symmetries and their areas", "known_error": "In our tests on 40 insulators, half of 110 measured Raman lines were met within 1.4%, and nine in ten within 7%; the line of largest area was the one that is measured strongest in 8 of 10 crystals (whose spectra we took from memory), and no efficiency was set against a measured one."}, "notes": ["Strongest means of largest area. Widths aren't calculated, and a narrow line may stand taller.", "Only a few kinds of bond are examined in naming a mode's motion, so it may also stretch others.", "The remaining notes are on the crystal's structure and ground state.", "The gap in r²SCAN is typically 20 to 30% too narrow, by our tests."], "caution": "Some of these results are doubtful; see the notes after them.", "structure": {"cell": {"a": 12.335, "b": 7.063, "c": 6.575}, "sites": [["Mg", "8b", 0.1598, 0.1744, 0], ["Zn", "4a", 0, 0.3483, 0.4813], ["Se", "8b", 0.1596, 0.1752, 0.6086], ["S", "4a", 0, 0.3472, 0.1233]], "relaxed_in": "r²SCAN", "starting_structure": "a calculated one from the Alexandria database"}, "values": {"lines_allowed_by_symmetry": 33, "strongest_line_cm-1": 225, "strongest_line_percent_of_area": 17, "strongest_line_efficiency_1e-9_per_cm_per_sr": 17, "total_efficiency_1e-9_per_cm_per_sr": 100, "lines": [{"frequency_cm-1": 63, "symmetry": "A2", "area_percent_of_strongest": "<1", "kinetic_energy_and_motion": "Se 55%, Zn 26%"}, {"frequency_cm-1": 64, "symmetry": "A1", "area_percent_of_strongest": 11, "kinetic_energy_and_motion": "Se 53%, Zn 24%, Mg 15%"}, {"frequency_cm-1": 98, "symmetry": "A2", "area_percent_of_strongest": 27, "kinetic_energy_and_motion": "Se 65%, Mg 19%, Zn 16%"}, {"frequency_cm-1": 99, "symmetry": "B2", "area_percent_of_strongest": 2, "kinetic_energy_and_motion": "Se 45%, Zn 41%"}, {"frequency_cm-1": 101, "symmetry": "B1", "area_percent_of_strongest": 16, "kinetic_energy_and_motion": "Se 74%, Mg 24%"}, {"frequency_cm-1": 102, "symmetry": "A1", "area_percent_of_strongest": 88, "kinetic_energy_and_motion": "Zn 56%, Se 26%"}, {"frequency_cm-1": 110, "symmetry": "B2", "area_percent_of_strongest": 12, "kinetic_energy_and_motion": "Se 36%, Zn 35%, Mg 16%"}, {"frequency_cm-1": 111, "symmetry": "A2", "area_percent_of_strongest": 52, "kinetic_energy_and_motion": "Se 60%, Mg 25%"}, {"frequency_cm-1": 120, "symmetry": "A1", "area_percent_of_strongest": 21, "kinetic_energy_and_motion": "Se 49%, Zn 35%"}, {"frequency_cm-1": 121, "symmetry": "B1", "area_percent_of_strongest": 5, "kinetic_energy_and_motion": "Se 48%, Zn 32%, Mg 15%"}, {"frequency_cm-1": 164, "symmetry": "B2", "area_percent_of_strongest": 2, "kinetic_energy_and_motion": "Se 67%, Zn 30%"}, {"frequency_cm-1": 174, "symmetry": "A2", "area_percent_of_strongest": "<1", "kinetic_energy_and_motion": "Se 36%, S 28%, Mg 19%"}, {"frequency_cm-1": 182, "symmetry": "B1", "area_percent_of_strongest": 1, "kinetic_energy_and_motion": "Se 37%, S 35%, Mg 28%"}, {"frequency_cm-1": 186, "symmetry": "B2", "area_percent_of_strongest": 3, "kinetic_energy_and_motion": "Se 58%, Zn 36%"}, {"frequency_cm-1": 196, "symmetry": "A1", "area_percent_of_strongest": 5, "kinetic_energy_and_motion": "Se 70%, Zn 18%"}, {"frequency_cm-1": 196, "symmetry": "B1", "area_percent_of_strongest": 7, "kinetic_energy_and_motion": "Se 52%, Zn 44%"}, {"frequency_cm-1": 197, "symmetry": "A2", "area_percent_of_strongest": 2, "kinetic_energy_and_motion": "Se 50%, Zn 37%"}, {"frequency_cm-1": 225, "symmetry": "A1", "area_percent_of_strongest": 100, "kinetic_energy_and_motion": "S 40%, Mg 30%, Zn 27%"}, {"frequency_cm-1": 257, "symmetry": "B2", "area_percent_of_strongest": 8, "kinetic_energy_and_motion": "Mg 32%, S 32%, Zn 27%; stretches Zn–S"}, {"frequency_cm-1": 264, "symmetry": "A2", "area_percent_of_strongest": 3, "kinetic_energy_and_motion": "Mg 76%, Se 24%"}, {"frequency_cm-1": 264, "symmetry": "A1", "area_percent_of_strongest": 94, "kinetic_energy_and_motion": "Mg 76%, Se 23%"}, {"frequency_cm-1": 264, "symmetry": "B1", "area_percent_of_strongest": 35, "kinetic_energy_and_motion": "Mg 76%, Se 24%"}, {"frequency_cm-1": 275, "symmetry": "A1", "area_percent_of_strongest": 14, "kinetic_energy_and_motion": "Mg 77%, Se 22%"}, {"frequency_cm-1": 277, "symmetry": "B1", "area_percent_of_strongest": 12, "kinetic_energy_and_motion": "Mg 88%"}, {"frequency_cm-1": 278, "symmetry": "A2", "area_percent_of_strongest": 7, "kinetic_energy_and_motion": "Mg 89%"}, {"frequency_cm-1": 279, "symmetry": "B2", "area_percent_of_strongest": 15, "kinetic_energy_and_motion": "Mg 78%, Se 19%"}, {"frequency_cm-1": 283, "symmetry": "B2", "area_percent_of_strongest": "<1", "kinetic_energy_and_motion": "Mg 72%, S 18%"}, {"frequency_cm-1": 290, "symmetry": "A1", "area_percent_of_strongest": 8, "kinetic_energy_and_motion": "S 76%, Zn 17%; stretches Zn–S"}, {"frequency_cm-1": 294, "symmetry": "B2", "area_percent_of_strongest": 5, "kinetic_energy_and_motion": "S 68%, Mg 20%; stretches Zn–S"}, {"frequency_cm-1": 327, "symmetry": "B2", "area_percent_of_strongest": 17, "kinetic_energy_and_motion": "Mg 51%, S 47%; stretches Mg–S"}, {"frequency_cm-1": 329, "symmetry": "A1", "area_percent_of_strongest": 28, "kinetic_energy_and_motion": "Mg 54%, S 45%; stretches Mg–S"}, {"frequency_cm-1": 334, "symmetry": "A2", "area_percent_of_strongest": "<1", "kinetic_energy_and_motion": "Mg 53%, S 45%; stretches Mg–S"}, {"frequency_cm-1": 336, "symmetry": "B1", "area_percent_of_strongest": 3, "kinetic_energy_and_motion": "Mg 51%, S 48%; stretches Mg–S"}], "optical_modes_by_where_symmetry_allows_them": {"Raman": "8A2", "Raman and infrared": "9A1 + 7B1 + 9B2"}, "mean_electronic_permittivity": 4.62}, "ground_state": {"method": "r²SCAN", "program": "dft", "energy_above_hull_meV_per_atom": 30, "magnetic_order": "none"}, "notes_on_the_results": {"notes": ["The line at 264 cm⁻¹ is 94% as strong as the strongest, so a small error could make them change places.", "In the vibration at 225 cm⁻¹, with the largest move of an atom taken as 0.1 Å, the first-order changes of length include +0.07 to +0.10 Å for Zn–S (2.34 to 2.35 Å long), −0.04 Å for Zn–Se (2.46 Å long) and −0.04 to −0.02 Å for Mg–Se (2.57 Å long).", "Polar modes are given at their transverse frequencies, with only the Raman area that is scattered within about 15 cm⁻¹ of those. Their longitudinal and oblique waves scatter at other frequencies, up to 377 cm⁻¹, and are left out of the lines, the total and the shares.", "A separate calculation of its harmonic spectrum, by frozen waves, found no imaginary mode at its own wavevectors."]}, "run_times": {"this_property": ["r²SCAN DFPT Γ-point phonons, permittivity and Born charges with their ground state (12 atoms, 36 k-points, further k-points of its own for the field's response): 40 s on 16 vCPUs (AMD EPYC).", "r²SCAN DFPT Raman tensors and χ⁽²⁾ with their ground state (12 atoms, 3×3×3 k-mesh, 5×5×5 k-mesh for the density and further k-points of its own for the field's response): 3.7 min on 16 vCPUs (AMD EPYC).", "Together these used 70 vCPU-minutes."]}}